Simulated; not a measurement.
{"formula": "BaZnF4", "space_group": "Cmc2_1", "property": "Seebeck coefficient against doping and temperature", "of": {"carriers": "electrons"}, "method": {"name": "Boltzmann equation at a constant relaxation time, on r²SCAN's bands with spin–orbit coupling", "program": "The DFT code and BoltzTraP2 26.3.1"}, "notes": ["BoltzTraP2 interpolated the bands from 208 k-points that symmetry leaves distinct, and misses further points near the edges by about 1 meV.", "Each mass is that of one parabolic band with as many electrons and the same conductivity or Seebeck coefficient.", "The values without an axis are for grains of all orientations side by side.", "While one sign of carrier conducts, the coefficient depends on how the relaxation time changes with energy, and not on its length. The second set of values has scattering in proportion to the density of states, which in doped crystals missed measurements by more, nearly always falling short, and sometimes had the wrong sign.", "The highest power factor is sought among the dopings of 10¹⁷ to 10²¹ per cm³ that give the coefficient the carriers' own sign, and leave the Fermi level within 0.5 eV of the gap.", "Doping only moves the Fermi level in the static crystal's bands, which is crude at 10²¹ per cm³. Phonon drag and polarons are left out, and whether the crystal can be so doped or so heated isn't calculated.", "The remaining notes are on the crystal's structure and ground state.", "The gap of a halide in r²SCAN is typically 25 to 35% too narrow, by our tests."], "caution": "Some of these results are doubtful; see the notes after them.", "structure": {"cell": {"a": 4.212, "b": 14.497, "c": 5.823}, "sites": [["Ba", "4a", 0, 0.1463, 0], ["Zn", "4a", 0, 0.4122, 0.0375], ["F", "4a", 0, 0.0777, 0.5483], ["F", "4a", 0, 0.3012, 0.2394], ["F", "4a", 0, 0.3312, 0.767], ["F", "4a", 0, 0.4718, 0.3615]], "relaxed_in": "r²SCAN", "starting_structure": "a measured one from the Crystallography Open Database"}, "values": {"net_doping_per_cm3": [1e+18, 1e+19, 1e+20, 1e+21], "seebeck_coefficient_microvolt_per_K": {"300 K": [-412, -220, -72, null], "600 K": [-502, -306, -130, null], "900 K": [-555, -358, -173, null]}, "seebeck_coefficient_with_scattering_by_density_of_states_microvolt_per_K": {"300 K": [-362, -177, -47, null], "600 K": [-453, -259, -93, null], "900 K": [-505, -309, -129, null]}, "seebeck_coefficient_by_axis_microvolt_per_K": {"a": {"300 K": [-412, -221, -73, null], "600 K": [-503, -307, -131, null], "900 K": [-557, -360, -175, null]}, "b": {"300 K": [-411, -220, -72, null], "600 K": [-500, -305, -128, null], "900 K": [-552, -355, -169, null]}, "c": {"300 K": [-412, -221, -73, null], "600 K": [-503, -307, -131, null], "900 K": [-556, -360, -174, null]}}, "conductivity_over_relaxation_time_1e18_per_ohm_m_s": {"300 K": [0.052, 0.52, 5.0, null], "600 K": [0.051, 0.51, 4.9, null], "900 K": [0.05, 0.49, 4.8, null]}, "conductivity_over_relaxation_time_by_axis_1e18_per_ohm_m_s": {"a": {"300 K": [0.053, 0.53, 5.1, null], "600 K": [0.052, 0.52, 5.0, null], "900 K": [0.051, 0.51, 5.0, null]}, "b": {"300 K": [0.049, 0.49, 4.6, null], "600 K": [0.047, 0.47, 4.5, null], "900 K": [0.045, 0.45, 4.4, null]}, "c": {"300 K": [0.055, 0.55, 5.3, null], "600 K": [0.054, 0.54, 5.3, null], "900 K": [0.053, 0.53, 5.2, null]}}, "fermi_level_above_the_conduction_band_bottom_eV": {"300 K": [-0.06, 0.01, 0.14, null], "600 K": [-0.17, -0.05, 0.12, null], "900 K": [-0.31, -0.12, 0.1, null]}, "conductivity_mass_in_electron_masses": {"300 K": [0.54, 0.54, 0.56, null], "600 K": [0.55, 0.55, 0.57, null], "900 K": [0.57, 0.57, 0.58, null]}, "seebeck_mass_in_electron_masses": {"300 K": [0.53, 0.53, 0.54, null], "600 K": [0.53, 0.54, 0.54, null], "900 K": [0.54, 0.54, 0.54, null]}, "highest_power_factor_over_relaxation_time_1e10_W_per_m_K2_s": {"300 K": 3.0, "600 K": 8.4, "900 K": 15}, "doping_at_that_power_factor_per_cm3": {"300 K": 4e+19, "600 K": 9e+19, "900 K": 2e+20}, "seebeck_coefficient_at_that_power_factor_microvolt_per_K": {"300 K": -129, "600 K": -135, "900 K": -138}, "gap_of_these_bands_eV": 5.43}, "ground_state": {"method": "r²SCAN", "program": "dft", "energy_above_hull_meV_per_atom": 2, "magnetic_order": "none"}, "notes_on_the_results": {"notes": ["The bands have a gap of 5.43 eV, against a gap of 5.44 eV without spin–orbit coupling.", "Within 0.3 eV of their bottom, the conduction bands have minima at Γ (one valley).", "A null Seebeck coefficient at one doping is where the Fermi level would lie over 0.5 eV beyond the gap, which wasn't calculated."], "on_the_method": {"known_error": "In our only tests with gaps over 1 eV in r²SCAN, on three oxides and TiCoSb, whose gaps reach 2.2 eV, it fell short of all 14 measured coefficients, typically by a third."}}, "run_times": {"this_property": ["r²SCAN+SOC single point with band energies, 3 runs (12 atoms, 48 k-points): from 15 s (bands at 27 k-points) to 38 s (bands at 163 k-points) on 16 vCPUs (AMD EPYC), summing to 74 s.", "BoltzTraP2, band interpolation and Boltzmann transport (12 atoms, 10 bands, 208 irreducible k-points): 7 s on 4 vCPUs (AMD EPYC).", "BoltzTraP2, band interpolation and search for valleys (12 atoms, 10 bands, 208 irreducible k-points): 4 s on 4 vCPUs (AMD EPYC).", "Together these used 20 vCPU-minutes."]}}